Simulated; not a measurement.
{"material": "WSeS on ZrSeS", "family": "stacked monolayers of transition-metal dichalcogenides", "design": {"first": "ZrSeS", "second": "WSeS"}, "what": "The band offsets of one monolayer on another. The barrier for an electron is the second sheet's conduction edge less the first's, and for a hole the first's valence edge less the second's. Where a sheet's two faces are of different elements, the one named last faces the other sheet. A polar sheet's free structure may be given either way up. No sheet's stability was tested. Structures are Cartesian, in Å.", "method": "Each free sheet is relaxed in r²SCAN+rVV10 within its structure type, after a rough relaxation in PBEsol. Its band edges against the vacuum are HSE06's, with r²SCAN's shift by spin–orbit coupling. A slightly strained common cell, relaxed in r²SCAN+rVV10, adds the dipole that joining makes. It stands for a twisted or incommensurate stack, on which the spacing and binding depend. The sheets' mixing of states and screening of each other are left out, as are excitons, and an alloy is one ordered cell. All is in VASP, without spin polarisation.", "check_against_measurements": {"summary": "Five measured barriers for electrons, all between dichalcogenides of Mo, W or Pt, were missed by 0.07 eV on average, and the difference between two that share a sheet by 0.13 eV, against 0.29 for predicting no change. Three are differences of excitons' energies that neglect their binding, so are probably too small (Baranowski 2017, Catanzaro 2023, Zhao 2024), one is converted from a valence offset (Li 2021, with Goryca 2019's gaps), and the only one from tunnelling spectra was missed by 0.26 eV (Zhang 2025). No polar sheet, no sheet of Zr, Hf or Pd, and no gap or binding energy was checked.", "properties": {"barrier for electrons": {"bar": "missed, with only five measured junctions and four independent changes, where it asks for six of each (their error in a change was 0.13 eV, against 0.29 for predicting none)", "least_change_taken_as_resolved": "0.3 eV"}}, "failed": {"barrier for holes": "an error in a change of 1.12 eV, against a bar of 0.35 and 1.07 for predicting no change, mostly through three doubtful measurements among nine"}}, "first": {"name": "ZrSeS", "formula": "ZrSeS", "structure_type": "octahedra, like CdI₂", "edges_against_the_facing_vacuum_eV": {"r2SCAN": {"valence": -6.17, "conduction": -5.092}, "HSE06": {"valence": -6.421, "conduction": -4.932}, "HSE06_with_spin_orbit_shift": {"valence": -6.305, "conduction": -4.929}}, "edges_in_this_cell's_zone": ["Γ", "M"], "gap_eV": 1.376, "least_direct_gap_eV": 1.981, "vacuum_rise_from_far_to_facing_side_eV": -0.084, "before_relaxing": {"symbols": ["S", "Zr", "Se"], "cell": [[3.6751, 0.0, 0.0], [-1.83755, 3.18273, 0.0], [0.0, 0.0, 17.151943]], "positions": [[-0.0, 2.12182, 7.0], [0.0, 0.0, 8.450097], [1.83755, 1.06091, 10.151943]]}, "relaxed": {"symbols": ["S", "Zr", "Se"], "cell": [[3.73564, 0.0, 0.0], [-1.86782, 3.235159, 0.0], [0.0, 0.0, 17.006284]], "positions": [[-0.0, 2.156773, 7.0], [-0.0, 0.0, 8.38677], [1.86782, 1.078386, 10.006284]]}}, "second": {"name": "WSeS", "formula": "WSeS", "structure_type": "trigonal prisms, like MoS₂", "edges_against_the_facing_vacuum_eV": {"r2SCAN": {"valence": -5.966, "conduction": -4.127}, "HSE06": {"valence": -6.168, "conduction": -3.981}, "HSE06_with_spin_orbit_shift": {"valence": -5.938, "conduction": -4.034}}, "edges_in_this_cell's_zone": ["K", "K"], "gap_eV": 1.904, "least_direct_gap_eV": 1.904, "vacuum_rise_from_far_to_facing_side_eV": 0.709, "before_relaxing": {"symbols": ["S", "W", "Se"], "cell": [[3.1702, 0.0, 0.0], [-1.5851, 2.745474, 0.0], [0.0, 0.0, 17.387262]], "positions": [[0.0, 1.830316, 7.0], [0.0, 0.0, 8.583144], [0.0, 1.830316, 10.387262]]}, "relaxed": {"symbols": ["S", "W", "Se"], "cell": [[3.237731, 0.0, 0.0], [-1.618866, 2.803957, 0.0], [0.0, 0.0, 17.230382]], "positions": [[-0.0, 1.869305, 7.0], [-0.0, 0.0, 8.529773], [-0.0, 1.869305, 10.230382]]}}, "alignment": "type II, with electrons in ZrSeS and holes in WSeS, 1.05 eV apart", "barriers_from_first_into_second_eV": {"electron": 0.856, "hole": -0.329}, "stack": {"principal_strains": [[0.0004, 0.0004], [-0.0004, -0.0004]], "spacing_A": 3.325, "rigid_binding_meV_per_A2": 15.48, "rise_of_second_sheet_by_the_dipole_eV": -0.039, "before_relaxing": {"symbols": ["S", "Zr", "Se", "S", "Zr", "Se", "S", "Zr", "Se", "S", "W", "Se", "S", "W", "Se", "S", "W", "Se", "S", "W", "Se"], "cell": [[6.472891, 0.0, 0.0], [-3.236445, 5.605687, 0.0], [0.0, 0.0, 23.638666]], "positions": [[2.157631, 3.737125, 10.006284], [0.0, 3.737125, 8.619514], [1.078815, 1.868562, 7.0], [2.157631, 0.0, 10.006284], [0.0, 0.0, 8.619514], [-2.15763, 3.737125, 7.0], [-1.078815, 1.868562, 10.006284], [3.236445, 1.868562, 8.619514], [4.31526, 0.0, 7.0], [0.31, 2.038562, 13.408284], [-1.308222, 2.972844, 14.938057], [0.31, 2.038562, 16.638666], [3.546446, 2.038562, 13.408284], [1.928223, 2.972844, 14.938057], [3.546446, 2.038562, 16.638666], [-1.308222, 4.841406, 13.408284], [0.31, 0.17, 14.938057], [-1.308222, 4.841406, 16.638666], [1.928223, 4.841406, 13.408284], [3.546445, 0.17, 14.938057], [1.928223, 4.841406, 16.638666]]}, "relaxed": {"symbols": ["S", "Zr", "Se", "S", "Zr", "Se", "S", "Zr", "Se", "S", "W", "Se", "S", "W", "Se", "S", "W", "Se", "S", "W", "Se"], "cell": [[6.472891, 0.0, 0.0], [-3.236445, 5.605687, 0.0], [0.0, 0.0, 23.561909]], "positions": [[2.157221, 3.734686, 10.005531], [0.000111, 3.73685, 8.619931], [1.078224, 1.86868, 7.0], [2.157787, 0.002211, 10.0024], [3.3e-05, 0.000171, 8.620445], [-2.157794, 3.736909, 7.000492], [5.393581, 1.868165, 10.007593], [3.235747, 1.868353, 8.620451], [4.315328, -0.000246, 7.000331], [0.312635, 2.038903, 13.328316], [-1.308078, 2.971658, 14.860183], [0.310827, 2.03899, 16.561351], [3.545042, 2.038414, 13.326612], [1.928679, 2.973559, 14.859907], [3.547153, 2.039012, 16.561239], [-1.309346, 4.837879, 13.333857], [0.310082, 0.170349, 14.860246], [-1.307565, 4.841808, 16.561909], [1.927096, 4.843745, 13.330775], [3.545874, 0.170454, 14.86031], [1.92893, 4.842072, 16.561573]]}}, "run_times": ["r²SCAN+rVV10 relaxation of a free sheet in VASP, on 9×9 k-points (3 atoms): 398 s on 16 vCPUs (AMD EPYC).", "r²SCAN and HSE06 bands of a free sheet in VASP, on 12×12 k-points (3 atoms): 125 s on 16 vCPUs (Intel Xeon).", "r²SCAN bands of a free sheet with spin–orbit coupling in VASP, on 24×24 k-points (3 atoms): 272 s on 16 vCPUs (AMD EPYC).", "r²SCAN+rVV10 relaxation of a free sheet in VASP, on 10×10 k-points (3 atoms): 328 s on 16 vCPUs (Intel Xeon).", "r²SCAN and HSE06 bands of a free sheet in VASP, on 18×18 k-points (3 atoms): 591 s on 16 vCPUs (AMD EPYC).", "r²SCAN bands of a free sheet with spin–orbit coupling in VASP, on 36×36 k-points (3 atoms): 524 s on 16 vCPUs (AMD EPYC).", "r²SCAN+rVV10 search for the stack's spacing in VASP, on 4×4 k-points (21 atoms): 855 s on 16 vCPUs (AMD EPYC).", "r²SCAN+rVV10 relaxation of the stack in VASP, on 4×4 k-points (21 atoms): 435 s on 16 vCPUs (Intel Xeon).", "r²SCAN+rVV10 energy and dipole of the stack in VASP, on 4×4 k-points (21 atoms): 316 s on 16 vCPUs (AMD EPYC).", "r²SCAN+rVV10 energy and dipole of the stack's lower sheet in VASP, on 4×4 k-points (9 atoms): 162 s on 16 vCPUs (Intel Xeon).", "r²SCAN+rVV10 energy and dipole of the stack's upper sheet in VASP, on 4×4 k-points (12 atoms): 185 s on 16 vCPUs (Intel Xeon)."]}